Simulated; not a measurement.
{"formula": "ZrNbSnC", "space_group": "P-3m1", "property": "optical response and colour of a metal", "method": {"name": "r²SCAN", "program": "dft", "known_error": "In our tests on 21 metals, its reflectance near 633 nm missed the measured one by 4 percentage points in the median, but by 19 to 28 in copper, TiN and AuAl₂, and in an earlier test by 38 in VN."}, "notes": ["The spectrum is that of independent particles, without local fields or spin–orbit coupling. The free electrons' damping isn't calculated, but taken as 0.1 eV. The transitions between bands are smeared by 0.1 eV, and their lifetimes, which would smooth peaks and dips, are left out.", "A reflectance is a flat surface's at normal incidence, and the colour is that of its mirror reflection in daylight. They and ε are means over polarisations. The film is free-standing and has that mean ε, and the sunlight is AM1.5G. The sphere is far smaller than the wavelength, and a value for a range is a mean over photon energy.", "The lowest plasmon is taken as the first energy at which ε₁ rises through zero with an ε₂ under 2, or under 5 if that zero is sharp. The strongest peak of energy loss can lie far higher. Over 8 eV ε₁ often grazes zero, so the plasmon can be many eV wide, and another zero could have counted. Its energy hasn't been tested against measurement."], "structure": {"cell": {"a": 3.325, "c": 14.165}, "sites": [["Zr", "2d", "1/3", "2/3", 0.0894], ["Nb", "2d", "1/3", "2/3", 0.4215], ["Sn", "2d", "1/3", "2/3", 0.7398], ["C", "1a", 0, 0, 0], ["C", "1b", 0, 0, 0.5]], "relaxed_in": "r²SCAN", "starting_structure": "a calculated one from the Open Quantum Materials Database"}, "values": {"unscreened_plasma_energy_of_free_electrons_eV": 4.5, "least_unscreened_plasma_energy_over_polarisations_eV": 2.58, "polarisation_of_plasmon_and_onset": "across c", "lowest_plasmon_eV": 17.8, "interband_onset_eV": null, "reflectance_percent": {"450 nm": 47, "550 nm": 46, "633 nm": 49, "650 nm": 49}, "permittivity_at_633_nm": {"ε1": 2.5, "ε2": 17}, "interband_ε2": {"0.5 eV": 49, "0.75 eV": 42, "1 eV": 32, "1.25 eV": 23, "1.5 eV": 22, "2 eV": 16, "3 eV": 15, "5 eV": 12}, "colour_CIELAB": {"L*": 74, "a*": 1, "b*": -1, "C*": 1}, "sunlight_absorbed_by_an_opaque_piece_percent": 44, "daylight_through_a_10_nm_film_percent": 27, "width_of_hyperbolic_range_eV": 0.0, "absorption_of_a_small_sphere_in_water_um2_per_um3": {"400 to 700 nm": 14, "700 to 1350 nm": 6.0}, "mean_interband_ε2_from_800_to_2500_nm": 33}, "ground_state": {"method": "r²SCAN", "program": "dft", "energy_above_hull_meV_per_atom": 4, "magnetic_order": "none"}, "notes_on_the_results": {"notes": ["The free electrons' plasma energy is 4.50 eV (5.2 across c and 2.6 along c). The plasmon is given for light polarised across c, where the crystal conducts best. That polarisation's ε₁ first rises through zero at 1.89 eV, but with an ε₂ of 15 that is too damped to count as a plasmon. The lowest zero that is sharp, or has little loss, is the plasmon at 17.80 eV.", "For light polarised across c, the ε₂ of the transitions between bands is already over 1 at 0.3 eV, the lowest energy that is looked at, so no onset is given. A clear window, in which it stays under 1 just above the plasmon, is looked for only where the plasmon lies under 5 eV.", "At 633 nm, depending on the polarisation, it reflects 48% across c and 51% along c, a contrast of 3 points.", "The absorption of a small sphere of it in water has no strong, clear peak between 0.5 and 5 eV, but rises to 41 μm² per μm³ by 5 eV. The sphere's plasmon needs ε₁ near −3.5 and a small ε₂.", "From 0.95 eV to 1.89 eV, ε₁ is negative for one polarisation and positive for another, and that is the widest of several such stretches. But to count as hyperbolic it has to be larger in size than ε₂ in both, and no such range is 0.05 eV wide. Within that stretch it comes nearest at 1.27 eV, where ε is −8.5 + 23i across c and 9.0 + 25i along c."]}, "run_times": {"this_property": ["r²SCAN single point with independent-particle optics (8 atoms, 441 k-points, 106 bands, k·p interpolation between the k-points): 71 s on 4 vCPUs (AMD EPYC)."]}}